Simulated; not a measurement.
{"formula": "LaCr4N4", "space_group": "I4/m", "property": "orbital make-up of the electronic states", "method": {"name": "r²SCAN, with Löwdin's projections of the states", "program": "our DFT code", "known_error": "In our tests on 61 crystals, our DFT code and VASP agreed within 0.05 eV on a centre and 1 point on a share nine times in ten, but another choice of orbitals often changes a share by 10 to 60% of itself, and typically moves a centre by 0.1 eV, or by 0.3 for an early metal's d and 0.7 for a metal's p."}, "notes": ["Our DFT code projects the states on free atoms' orbitals, made orthogonal by Löwdin's method, and our own script averages over energy, so counts and shares are approximate.", "A shell's centre is the mean energy of the middle 80% of its filled states, over all its element's atoms, and its marks are the means around their 10% and 90% points. Its count includes its share of the bonds, so a formally empty shell has one too.", "What a shell has below the lowest energy that is counted, as in the 2s bands of N, O and F, is left out, so its count can be short.", "Energies are from the Fermi level, and states are counted down to −12 eV. A shell may have gaps between its marks, so its centre is a mean and needn't be a level. Weight in a distant band can pull a mark far out, and the centre too.", "Densities of states are of both spins, and are converged to about 5%, except beside narrow peaks and in dips. Those at the Fermi level are averaged over about 0.1 eV, so beside a steep edge they take in its tail.", "The rest of the states lies in shells that aren't named, such as most elements' outer s, or in no orbital, as between the atoms. Most metals' empty p shells aren't projected on, so their neighbours' counts and shares take in part of that weight.", "The d shell of La is wide enough to take in part of the neighbours' states, so its weight in the filled states and at the Fermi level can be too high.", "The f shell of La is empty in the free atom, so its count is mixed in from other states, and its weight in the filled states and at the Fermi level depends much on the projection.", "The remaining notes are on the crystal's structure and ground state.", "r²SCAN can give a metal moments that are too large, or that the real one lacks, and can choose the wrong order.", "r²SCAN puts the magnetic metals Cr, Fe and Co too low in energy beside many of their compounds, so this crystal's energy above the hull may be too high."], "structure": {"cell": {"a": 8.032, "c": 3.122}, "sites": [["La", "2a", 0, 0, 0], ["Cr", "8h", 0.1637, 0.384, 0], ["N", "8h", 0.2636, 0.6094, 0]], "relaxed_in": "r²SCAN", "starting_structure": "a calculated one, made by putting other elements into a structure from the Materials Project or the Crystallography Open Database and relaxing it with the learned potential PET-OMat"}, "values": {"filled_shells": {"La 5d": {"electrons_per_atom": 1.6, "centre_eV": -4.04, "lower_mark_eV": -6.5, "upper_mark_eV": -0.9}, "La 4f": {"electrons_per_atom": 0.3, "centre_eV": -2.83, "lower_mark_eV": -5.7, "upper_mark_eV": -0.5}, "Cr 3d": {"electrons_per_atom": 4.6, "centre_eV": -2.73, "lower_mark_eV": -5.7, "upper_mark_eV": -0.8}, "N 2p": {"electrons_per_atom": 4.1, "centre_eV": -4.79, "lower_mark_eV": -6.4, "upper_mark_eV": -2.1}}, "states_at_the_fermi_level_per_eV_per_atom": 0.18, "mean_states_per_eV_per_atom_in_ranges_from_the_fermi_level": {"−1.5 to 0 eV": 0.58, "−0.3 to 0 eV": 0.22, "0 to 0.3 eV": 0.19, "0 to 1.5 eV": 0.49}, "shares_at_the_fermi_level_percent": {"Cr 3d": 75, "N 2p": 14, "La 5d": 3, "La 4f": 2, "the rest": 6}, "states_at_the_fermi_level_per_eV_per_atom_of_its_element": {"La 5d": 0.051, "La 4f": 0.029, "Cr 3d": 0.3, "N 2p": 0.058}}, "ground_state": {"method": "r²SCAN", "program": "our DFT code", "energy_above_hull_meV_per_atom": 76, "magnetic_order": "antiferromagnetic"}, "notes_on_the_results": {"notes": ["Within 1.5 eV of the Fermi level the density of states, per eV and atom and averaged over about 0.1 eV, is highest (0.97) at +0.70 eV. It stays above half of that from +0.48 to +0.97 eV. Within 1.5 eV of the Fermi level it is lowest (0.18) at the Fermi level."]}, "run_times": {"this_property": ["Our DFT code, r²SCAN single point with density of states (9 atoms, 12×12×12 k-mesh, 22×22×22 k-mesh for the density of states, spin-polarised): 4.5 min on 16 vCPUs (AMD EPYC)."]}}